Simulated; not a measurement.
{"formula": "Mg13Co", "space_group": "C2/m", "property": "relaxed structure and formation energy", "method": {"name": "r²SCAN", "program": "dft", "known_error": "On magnetic metals in our tests, it missed measured formation enthalpies by 0.08 eV per atom and volumes by 2% on average. Its competing phases and elements may have used any of our builds. Put on one zero, their energies agreed within 0.13 meV per atom in nine of ten, but about one magnetic run in fifty ended in another state."}, "notes": ["A learned potential took the relaxation's first steps, and DFT finished it. No distortion of lower symmetry was looked for, except any that an order of spins or orbitals brings, so the crystal may be unstable against one.", "The hull is built from a list of measured and predicted phases of these elements, in the same method. Most of those were relaxed by a learned potential and then loosely by DFT, which in a few left the potential's cell as it was.", "In our tests the cohesive energies of 22 transition metals missed by 0.4 eV per atom on average, and a compound carries its elements' errors in proportion.", "The states at the Fermi level are averaged over about 0.1 eV.", "A label such as Mg1 counts that element's sites, in the structure's order.", "The formation energy is relative to hcp Mg and ferromagnetic fcc Co (lower in r²SCAN than its usual form).", "Our list of phases has no other structure of this formula, so none was compared.", "r²SCAN puts the magnetic metals Cr, Fe and Co too low in energy beside many of their compounds, so one that has been made can seem unstable, most of all where that element is among its competing phases. In our tests, the formation energies of CoSb, Co₂P, Zr₂Co, HfCo₂, FeGe, FeSi and Cr₃Si lay about 0.1 to 0.2 eV per atom above measured ones, but those of Pt's alloys with Cr or Fe (CrPt₃, FePt, FePt₃ and Fe₃Pt) lay about as far below.", "r²SCAN can give a metal moments that are too large, or that the real one lacks, and can choose the wrong order."], "structure": {"cell": {"a": 12.356, "b": 8.732, "c": 5.615, "beta": 102}, "sites": [["Mg", "2a", 0, 0, 0], ["Mg", "4i", 0.2164, 0, 0.3744], ["Mg", "4i", 0.3874, 0, 0.0842], ["Mg", "8j", 0.0763, 0.2871, 0.3142], ["Mg", "8j", 0.1705, 0.1709, 0.806], ["Co", "2c", 0, 0, 0.5]], "relaxed_in": "r²SCAN", "before_relaxation": {"source": "a calculated one from the Open Quantum Materials Database", "space_group": "C2/m", "cell": {"a": 12.379, "b": 8.686, "c": 5.655, "beta": 101.62}, "sites": [["Mg", "2a", 0, 0, 0], ["Mg", "4i", 0.2146, 0, 0.37], ["Mg", "4i", 0.387, 0, 0.0826], ["Mg", "8j", 0.0763, 0.2898, 0.3177], ["Mg", "8j", 0.1713, 0.1715, 0.8033], ["Co", "2c", 0, 0, 0.5]]}}, "values": {"formation_energy_eV_per_atom": 0.051, "energy_above_hull_meV_per_atom": 51, "cohesive_energy_eV_per_atom": 1.88, "band_gap_eV": 0.0, "states_at_fermi_level_per_eV_per_atom": 0.36, "unenhanced_sommerfeld_coefficient_mJ_per_K2_per_mol_of_atoms": 0.85, "density_g_per_cm3": 2.1, "volume_Å3_per_atom": 21.17, "magnetic_order": "antiferromagnetic", "kind_of_order_is_decided_in_this_method": true, "net_moment_μB_per_formula_unit": 0.0, "dimensions_of_bonding": 3, "is_polar": false, "nearest_neighbours_Å": {"Mg–Co": 2.81, "Mg–Mg": 2.92}, "neighbours": {"Mg1": "2 Co at 2.81 Å and 10 Mg (4 at 2.97, 2 at 3.04 and 4 at 3.10 Å) [icosahedron]", "Mg2": "1 Co at 2.90 Å and 12 Mg at 2.92 to 3.46 Å", "Mg3": "10 Mg at 2.92 to 3.18 Å", "Mg4": "1 Co at 2.94 Å and 13 Mg at 2.95 to 3.80 Å", "Mg5": "1 Co at 2.85 Å and 12 Mg at 2.95 to 3.46 Å", "Co": "12 Mg at 2.81 to 2.94 Å [icosahedron]"}, "lowest_mixture_of_other_formulas": [{"formula": "Mg", "share_of_atoms": 0.929}, {"formula": "Co", "share_of_atoms": 0.071}], "energy_above_that_mixture_meV_per_atom": 51}, "notes_on_the_results": {"notes": ["The relaxed crystal is itself among the listed phases, one built by analogy with a form of CoZn₁₃."]}, "run_times": {"relaxation_and_ground_state": ["The learned potential PET-OMat, first guess at the structure, which DFT may not use (14 atoms): 9 s on 4 vCPUs (Intel Xeon).", "r²SCAN single point (14 atoms, 30 k-points, spin-polarised): 19 s on 4 vCPUs (AMD EPYC).", "r²SCAN single point, 12 runs: from 8 s (14 atoms, 180 k-points, light settings) to 63 s (28 atoms, 160 k-points, spin-polarised) on 16 vCPUs (AMD EPYC), summing to 5.3 min.", "r²SCAN relaxation (14 atoms, 147 k-points, spin-polarised, 4 steps): 21 s on 16 vCPUs (AMD EPYC).", "r²SCAN single point with band energies (28 atoms, 160 k-points, bands at 136 k-points, spin-polarised): 1.7 min on 16 vCPUs (AMD EPYC).", "Together these used 2.0 vCPU-hours."]}}